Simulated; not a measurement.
{"formula": "YNi2B2C", "space_group": "I4/mmm", "property": "the elastic constants, and the bulk, shear and Young's moduli", "method": {"name": "small strains, starting from the crystal as relaxed in vdW-DF2", "program": "VASP 6.6.1", "run_in": "vdW-DF2", "as_run": ["VASP strained the relaxed crystal, in vdW-DF2."], "in_general": "The cell is strained slightly along each independent direction, its atoms are relaxed, and the elastic constants are read from the stresses, in the ground state's own method and magnetic order. The moduli are Hill's means for a dense polycrystal at 0 K. They say how a perfect crystal gives at first, and nothing of when it yields or breaks. Our DFT code, VASP or ABINIT gives the forces and stresses, and our own scripts fit the constants to them. Outside our DFT code they also relax the atoms, and they correct VASP's stress for its cutoff."}, "notes": ["VASP strained the relaxed crystal, in vdW-DF2."], "values": {"bulk_modulus_in_GPa": 155, "shear_modulus_in_GPa": 64, "Young's_modulus_in_GPa": 168}, "structure": {"cell": {"a": 3.618, "c": 10.567}, "sites": [["Y", "2a", 0, 0, 0], ["Ni", "4d", 0, 0.5, 0.25], ["B", "4e", 0, 0, 0.3596], ["C", "2b", 0, 0, 0.5]], "relaxed_in": "vdW-DF2", "starting_structure": "a calculated one from the Materials Project"}, "notes_on_the_results": {"notes": ["Elastic constants in GPa (atoms relaxed under strains of about 2%, x along a and y in the plane of a and b): C₁₁ = 238, C₁₂ = 115, C₁₃ = 116, C₃₃ = 230, C₄₄ = 52.9, C₆₆ = 103.", "A polycrystal, by Hill's mean: bulk modulus 155 GPa, shear modulus 63.6 GPa, Young's modulus 168 GPa, Poisson's ratio 0.32."]}, "run_times": {"this_calculation": ["The learned potential PET-OMat, finite-difference Hessian to precondition DFT's relaxation, 4 runs (6 atoms): 10 to 11 s each on 4 vCPUs (AMD EPYC), summing to 42 s.", "VASP, vdW-DF2 relaxation in a fixed cell for the elastic constants, 4 runs (6 atoms, 19×19×19 k-mesh): from 34 min (4 steps) to 2.2 h (3 steps) on 16 vCPUs (AMD EPYC), summing to 4.7 h.", "Together these used 76 vCPU-hours."]}}